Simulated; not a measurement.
{"formula": "Cs2Ni3F8", "space_group": "C2/m", "property": "electric field gradients and quadrupole couplings", "method": {"name": "r²SCAN+U (U = 2.4 eV on Ni)", "program": "our DFT code", "known_error": "In our tests on 74 crystals, none a known magnet or with a U, 83 quadrupole couplings lay typically 10% from the measured ones, but small ones can be far off, and in four salts with nearly degenerate d orbitals Fe's Mössbauer splittings were mostly 1.6 to 3 times too large."}, "notes": ["The gradients are for atoms at rest. Vzz is the tensor's principal value of largest size. A coupling is the size of eQVzz/h, for the isotope's tabulated quadrupole moment Q (Stone, IAEA, INDC(NDS)-0833, 2021). A site's number counts its element's sites in the structure's order.", "The gradients are those of the magnetic state, whose order, uneven filling of the orbitals or slight distortion can give a site a gradient or an asymmetry that the structure's symmetry forbids. Where it makes a site's atoms differ, the largest is given. An NQR line leaves out the hyperfine field of that order, which would split it.", "The remaining notes are on the crystal's structure and ground state.", "In our tests on five chlorides and bromides, the gap in r²SCAN with a U was up to 1.5 eV too narrow. We have tested no fluoride, whose gap may be several eV too narrow.", "r²SCAN+U can choose the wrong magnetic order, or give one to a crystal that really has none."], "caution": "Some of these results are doubtful; see the notes after them.", "values": {"sites": {"Cs": {"Vzz_1e21_V_per_m2": -18.8, "asymmetry": 0.29, "Vzz_axis": "at 51° to its shortest bond (to F)", "isotope": "133Cs", "quadrupole_coupling_size_MHz": 1.56, "highest_NQR_line_MHz": 0.332}, "Ni1": {"Vzz_1e21_V_per_m2": 4.86, "asymmetry": 0.04, "isotope": "61Ni", "quadrupole_coupling_size_MHz": 19.0, "highest_NQR_line_MHz": 9.53}, "Ni2": {"Vzz_1e21_V_per_m2": -3.19, "asymmetry": 0.3, "isotope": "61Ni", "quadrupole_coupling_size_MHz": 12.5, "highest_NQR_line_MHz": 6.34}, "F1": {"Vzz_1e21_V_per_m2": -3.48, "asymmetry": 0.05}, "F2": {"Vzz_1e21_V_per_m2": -6.9, "asymmetry": 0.81}, "F3": {"Vzz_1e21_V_per_m2": -6.83, "asymmetry": 0.83}}}, "structure": {"cell": {"a": 13.901, "b": 6.248, "c": 5.392, "beta": 107.94}, "sites": [["Cs", "4i", 0.2735, 0, 0.8141], ["Ni", "2a", 0, 0, 0], ["Ni", "4h", 0, 0.2547, 0.5], ["F", "4i", 0.0796, 0, 0.3959], ["F", "4i", 0.4111, 0, 0.5293], ["F", "8j", 0.0786, 0.219, 0.8752]], "relaxed_in": "r²SCAN+U (U = 2.4 eV on Ni)", "starting_structure": "a calculated one from the Alexandria database"}, "ground_state": {"method": "r²SCAN+U", "program": "our DFT code", "energy_above_hull_meV_per_atom": 50, "magnetic_order": "ferrimagnetic", "kind_of_order_is_decided_in_this_method": false}, "notes_on_the_results": {"notes": ["The gradient at Ni1 and Ni2 is less sure than the known error says. In our repeats of gradients over 0.3 × 10²¹ V/m² that passed our other checks, our DFT code's and VASP's sizes differed by over a quarter at 17 of 48 sites of Ni and 12 of 44 of Ir, against 4% of all others.", "Where the asymmetry is near 1, Vzz's sign and axis say little.", "The remaining notes are on the crystal's structure and ground state.", "The magnetic order is undecided, since the lowest states are too close to rank with confidence."]}, "run_times": {"this_property": ["Our DFT code, r²SCAN+U single point with electric field gradients (13 atoms, 160 k-points, spin-polarised): 43 s on 16 vCPUs (Intel Xeon)."]}}